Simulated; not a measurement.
{"step": "Co(CH2CHCH2)(CO)2* → Co(CO)2* + CH2CHCH2*", "face": "CoAl(110)", "about": "Part of a network of reactions for the thermal atomic layer deposition of CoAl on itself. The slab was cut from the crystal at rev-vdW-DF2's lattice (a = 2.839 Å), and is 6.2 Å thick, with its lowest 50% of atoms held and Al and Co outermost. It's the face that NiAl and RhAl have lowest in rev-vdW-DF2, and its surface energy is 5% above that of CoAl's own lowest, (210), at the middle of the film's range of chemical potentials. In rev-vdW-DF2's tests of this slab with Cl, CO and an adatom, a finer k-mesh than the energies' moved an energy of adsorption by up to 0.02 eV (0.8%), a wider cell (where the site was the same) by 0.006 eV (0.3%), and more held layers by 0.04 eV (1.9%), where the percentages are of those energies' mean size. The clean slab has no moment in rev-vdW-DF2, but r²SCAN+rVV10 has a magnetic state that is 41 meV an atom lower, which isn't used.", "method": "Plane-wave PAW DFT in our DFT code. rev-vdW-DF2 made the structures and vibrations, from starts that learned potentials proposed, and r²SCAN+rVV10, optB88-vdW and RPBE are single points on those structures. optB88-vdW is close kin to rev-vdW-DF2, so their agreement shows little, and RPBE has no dispersion, so it binds large fragments too weakly. A star marks what is adsorbed. Each fragment is alone in its cell on a clean face, where a film that grows is crowded and rough. Energies are electronic, with no zero-point energy unless they say so. The slab is Al32Co32, with its lowest 32 atoms held, in a cell of 0.91 nm² by 22.5 Å, with a dipole correction. Its k-mesh is 2×2 shifted for structures and 3×3 shifted for energies, which are extrapolated from a Gaussian smearing of 0.2 eV. Each energy had a search for lower electronic states. rev-vdW-DF2's also tested for a magnet, and the other methods have spin only where it found one. Wavenumbers are with the slab held still, so by the reduced mass the stretch of a bond to one of its atoms is too low, by up to about half where that atom is much the lighter. Reactants and products are each at their lowest found, and apart, from runs that aren't among those timed here. Atoms count as bonded within 1.22 times the sum of their covalent radii plus 0.1 Å, and hollows of different stacking aren't told apart.", "search": "The learned potential PET-MAD began 32 scans, and refined the lowest. Another learned potential climbed from 32 copies of the lowest tops. DFT tried 2 of the lowest paths, and a lower one may exist. Moves between sites and conformers are taken to be faster than the step. One calculator jumped between all these structures, which is the likely cause of any warning on its trajectory's energy.", "known_errors": ["Against 15 barriers of small molecules on Ru, Rh, Ir and NiAl, derived from measurements (three are those of functionals that match molecular beams, one of them RPBE), the mean absolute error was 0.41 eV (46% of the mean size) in rev-vdW-DF2, 0.50 (55%) in r²SCAN+rVV10, 0.35 (39%) in optB88-vdW and 0.16 (18%) in RPBE. On average rev-vdW-DF2 put the 7 from the gas 0.56 eV (77%) too low, the 5 splittings on the surface 0.29 eV (31%) too low and the 3 recombinations 0.28 eV (22%) too high. In rev-vdW-DF2, 29 differences between them of over 0.2 eV (0.87 on average) were 58% off, and 86% had the right sign. So rev-vdW-DF2 missed our pass mark (0.2 eV and 25%, with differences under 50% off and 85% right in sign). RPBE met it. Trends between faces are barely tested. No measured case had a halogen, a precursor or a large ligand, or was on Mo or a silicide.", "In all 26 whole reactions that were checked against tabulated enthalpies (of metal halides, carbonyls and RuO₄), all four methods put the way from the gaseous precursor to the film too far uphill, by a mean 1.6 to 1.9 eV a molecule (47% to 57% of the mean size). Their spread doesn't show this error, and how it's shared among the steps is unknown.", "A random 162 steps were searched again on PET-MAD alone, about three times as hard and from another seed. In rev-vdW-DF2 its top was over 0.1 eV lower (about 14% of a typical barrier) in 24, and that much higher in 11. Only 10 of the lower ones were converged saddles that lead to the products, and those were at most 0.5 eV lower.", "As a test of the program alone, VASP made r²SCAN+rVV10 single points on the same structures for 1099 steps of smaller fragments without spin. Its barriers differed from our DFT code's by a mean 0.004 eV (0.6% of their mean size), and by at most 0.03."], "outcome": "In DFT a rough band between a minimum of the reactants and one of the products showed no saddle above both, so the top is the highest minimum on it.", "top_above_the_reactants_eV": {"rev-vdW-DF2": 0.84, "r²SCAN+rVV10": 0.9, "optB88-vdW": 0.84, "RPBE": 0.96, "range": "0.12 eV, 14% of their mean size (0.06 eV without RPBE)"}, "reaction_energy_eV": {"rev-vdW-DF2": -0.14, "optB88-vdW": -0.13, "RPBE": -0.17, "signs": "agree"}, "rates": {"about": "By transition-state theory, at kT/h over the highest in free energy of the top and the two sides, with no tunnelling, diffusion or count of equivalent paths. Where two fragments meet, a constant is per site, and is to be multiplied by both coverages. The adsorbate's atoms vibrate harmonically on a rigid slab, with imaginary modes and those under 50 cm⁻¹ raised to that, which understates the entropy of what is loosely bound.", "°C": [200, 300, 400], "forward": {"rev-vdW-DF2_zero_point_change_to_the_top_eV": -0.03, "rev-vdW-DF2_prefactor_over_the_top_at_300_°C_per_s": "2.8e+13", "log10_rate_constant_per_s": {"rev-vdW-DF2": [4.7, 6.3, 7.5], "r²SCAN+rVV10": [4.1, 5.8, 7.0], "optB88-vdW": [4.7, 6.3, 7.5], "RPBE": [3.4, 5.3, 6.6], "range": [1.3, 1.0, 0.9], "range_without_RPBE": [0.6, 0.5, 0.5]}}, "backward": {"rev-vdW-DF2_zero_point_change_to_the_top_eV": -0.07, "rev-vdW-DF2_prefactor_over_the_top_at_300_°C_per_s": "1.2e+13", "log10_rate_constant_per_s": {"rev-vdW-DF2": [3.3, 5.1, 6.4], "r²SCAN+rVV10": [3.4, 5.1, 6.4], "optB88-vdW": [3.4, 5.2, 6.4], "RPBE": [1.7, 3.8, 5.2], "range": [1.7, 1.4, 1.2], "range_without_RPBE": [0.1, 0.1, 0.0]}}}, "in_rev-vdW-DF2": {"apart": {"Co(CH2CHCH2)(CO)2*": "Co to 1 Al and 2 Co; C to 1 Al and 2 Co; C to 1 Co (×2)", "Co(CO)2*": "Co to 2 Al and 2 Co; C to 1 Co; C to 2 Al and 2 Co", "CH2CHCH2*": "C to 1 Co (×3)"}, "along_the_path": {"before": {"eV_against_the_top_on_the_structures_mesh": -0.49, "parting_Co1–C5_Å": 2.11, "bonded": "Co to 1 Al and 2 Co; C to 1 Al and 1 Co; C to 1 Co (×2)"}, "top": {"eV_against_the_top_on_the_structures_mesh": 0.0, "parting_Co1–C5_Å": 3.02, "bonded": "Co to 2 Al and 2 Co; C to 1 Al and 1 Co (×2); H to 1 Co (×2); C to 1 Al; C to 1 Co (×2)"}, "after": {"eV_against_the_top_on_the_structures_mesh": 0.0, "parting_Co1–C5_Å": 3.02, "bonded": "Co to 2 Al and 2 Co; C to 1 Al and 1 Co (×2); H to 1 Co (×2); C to 1 Al; C to 1 Co (×2)"}}, "at_the_top": {"bonds_to_the_slab_Å": {"Co1–Co(s)": [2.32, 2.32], "Co1–Al(s)": [2.46, 2.64], "C2–Co(s)": [2.06], "C2–Al(s)": [2.54], "H3–Co(s)": [1.78], "C5–Al(s)": [2.45], "C7–Co(s)": [2.06], "C7–Al(s)": [2.54], "H9–Co(s)": [1.78], "C10–Co(s)": [1.85], "C12–Co(s)": [1.86]}, "own_bonds_Å": {"C2–H3": 1.16, "C2–C5": 1.42, "C5–C7": 1.42, "C7–H9": 1.16, "Co1–C10": 1.88, "C10–O11": 1.19, "Co1–C12": 1.88, "C12–O13": 1.19}, "bader_charge_e": -1.76, "bader_charges_e": {"Co1": -0.12, "C2": -0.32, "C5": -0.14, "C7": -0.32, "C10": 0.59, "O11": -1.1, "C12": 0.59, "O13": -1.1}, "work_function_eV": {"clean": 5.0, "with_it": 4.82}, "d_band_centre_of_the_bonded_atoms_when_clean_eV": -0.72, "moment_of_the_cell_μB": 0.61, "largest_move_of_a_slab_atom_Å": 0.21, "wavenumbers_cm-1": "56 76 79 80 130 147 159 212 239 248 294 298 368 385 394 406 443 456 462 506 611 747 852 857 987 988 1048 1114 1151 1297 1356 1410 1719 1750 2357 2386 3009 3039 3041", "structure_Å": "Co1 0.00 0.00 1.59; C2 -2.05 2.97 1.82; H3 -2.96 3.66 1.65; H4 -1.27 3.50 2.38; C5 -2.39 1.69 2.32; H6 -1.82 1.28 3.17; C7 -3.49 0.94 1.82; H8 -3.73 0.03 2.38; H9 -4.44 1.57 1.65; C10 0.89 1.65 1.74; O11 1.16 2.29 2.71; C12 -1.25 -1.39 1.74; O13 -1.77 -1.86 2.71; Al(s) -1.73 1.22 0.01; Al(s) 1.54 -1.09 0.01; Co(s) 0.79 1.39 -0.09; Co(s) -1.05 -1.21 -0.09; Co(s) -2.58 3.55 -0.08; Co(s) -4.21 1.24 -0.08"}}, "doubts": ["Some of these results are doubtful; see the notes after them."], "notes_on_the_results": {"doubts": ["Co(CH2CHCH2)(CO)2* has a moment, but r²SCAN+rVV10 would make the whole slab a magnet. So that method ran without spin, and its energy includes rev-vdW-DF2's change with spin, of -0.03 eV.", "Co(CO)2* has a ligand that touches its Co only by another atom than the usual C, which is 2.47 Å away.", "Co(CO)2* has a moment, but r²SCAN+rVV10 would make the whole slab a magnet. So that method ran without spin, and its energy includes rev-vdW-DF2's change with spin, of -0.15 eV.", "The top has a moment, but r²SCAN+rVV10 would make the whole slab a magnet. So that method ran without spin, and its energy includes rev-vdW-DF2's change with spin, of -0.01 eV."]}, "run_times": ["a search for a fragment's poses with the learned potential PET-MAD (77 atoms): 1,258 s on 16 vCPUs (AMD EPYC).", "a search for a step's saddles with the learned potential PET-MAD (77 atoms): 2,025 s on 16 vCPUs (AMD EPYC).", "rev-vdW-DF2 search for a saddle and its ends in our DFT code, with the learned potential PET-MAD choosing the steps, 2 runs (77 atoms): 1,571 to 5,956 s each on 16 vCPUs (AMD EPYC).", "rev-vdW-DF2 relaxation of a slab in our DFT code (64 atoms): 17 s on 16 vCPUs (AMD EPYC).", "rev-vdW-DF2 single point on a slab in our DFT code, with a search for lower electronic states, 4 runs (64 to 77 atoms): 11 to 255 s each on 16 vCPUs (AMD EPYC).", "r²SCAN+rVV10 single point on a slab in our DFT code, with a search for lower electronic states, 2 runs (64 to 77 atoms): 62 to 72 s each on 16 vCPUs (AMD EPYC).", "optB88-vdW single point on a slab in our DFT code, with a search for lower electronic states, 2 runs (64 to 77 atoms): 23 to 634 s each on 16 vCPUs (AMD EPYC).", "RPBE single point on a slab in our DFT code, with a search for lower electronic states, 2 runs (64 to 77 atoms): 15 to 510 s each on 16 vCPUs (AMD EPYC).", "searches for saddles and their ends with a learned potential, and not DFT (77 atoms): 26 s on one shared H100.", "rev-vdW-DF2 force constants of an adsorbate by finite differences in our DFT code, 3 runs (77 atoms): 350 to 1,231 s each on 16 vCPUs (AMD EPYC, Intel Xeon)."]}